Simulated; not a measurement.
{"formula": "GdIn3", "space_group": "Pm-3m", "property": "relaxed structure and ground state", "method": {"name": "vdW-DF2", "program": "VASP 6.6.1", "in_general": "The crystal is relaxed with density functional theory in VASP, a plane-wave PAW code, using vdW-DF2, a nonlocal van der Waals functional, with spin. DFT starts from a learned potential's guess (PET-MAD or PET-OMat) where that lies near the starting structure, and from the starting structure too where the guess goes far. A few collinear magnetic orders are tried wherever a moment survives, and the relaxation keeps the starting symmetry unless such an order lowers it. All this is at 0 K, for perfectly ordered crystals, without zero-point energy, spin–orbit coupling or a Hubbard U. VASP gives the energies, forces and stresses, and our own optimiser moves the atoms and the cell, with the stress corrected for the finite cutoff."}, "structure": {"cell": {"a": 4.855}, "sites": [["Gd", "1a", 0, 0, 0], ["In", "3c", 0, 0.5, 0.5]], "relaxed_in": "vdW-DF2", "starting_structure": "a calculated one from the Materials Project", "before_relaxation": {"space_group": "Pm-3m", "cell": {"a": 4.639}, "sites": [["Gd", "1a", 0, 0, 0], ["In", "3c", 0, 0.5, 0.5]]}}, "values": {"volume_Å3_per_atom": 28.61, "density_g_per_cm3": 7.28, "formation_energy_eV_per_atom": -0.306, "band_gap_eV": 0.0, "magnetic_order": "antiferromagnetic", "net_spin_moment_μB_per_formula_unit": 0.0, "largest_atomic_spin_moment_μB": 6.98}, "notes_on_the_results": {"notes": ["Relaxed GdIn₃: space group Pm-3m, 4 atoms in the primitive cell, 28.61 Å³ per atom, 7.28 g/cm³", "Neighbours: Gd has 12 In at 3.43 Å [cuboctahedron]. In has 4 Gd at 3.43 Å and 8 In at 3.43 Å [cuboctahedron].", "Formation energy: −0.306 eV per atom, from hcp Gd (space group P6_3/mmc, antiferromagnetic in vdW-DF2, unlike the real metal) and tetragonal In (space group I4/mmm).", "Magnetism: antiferromagnetic, with no net moment. Spins are opposed in 1/3 of the Gd–Gd pairs at 4.86 Å and in 2/3 at 6.87 Å. The spins form alternating (100) layers, 4.9 Å apart. The moments within atomic spheres, whose radii are about 0.4 of each atom's shortest bond and so grow with it, are Gd ±6.98 μB.", "This is the lowest state found from four collinear starts. On the structure relaxed from parallel spins, rougher runs with fewer k-points give the states these energies in meV per Gd, by the share of Gd–Gd pairs that are opposed: this order (1/3 at 4.86 Å), −10.3; 2/3 at 4.86 Å, −7.1; parallel, 0; all at 4.86 Å, +9.9. With the full k-points, and relaxed only where that promised a gain, this state lies 13.4 meV per Gd below parallel spins. Relaxing this order promised next to no gain, so its structure is the one to which the parallel start relaxed.", "Band gap (vdW-DF2): none, so it is a metal. The density of states at the Fermi level, averaged over about 0.1 eV, is 0.86 per eV per atom."]}, "run_times": {"this_calculation": ["VASP, vdW-DF2 single point, 6 runs (spin-polarised): from 24 s (4 atoms, 54 k-points, light settings) to 6.4 min (8 atoms, 512 k-points) on 16 vCPUs, summing to 16 min.", "The learned potential PET-OMat, finite-difference Hessian to precondition DFT's relaxation, 3 runs (4 atoms): 5 to 9 s each on 4 vCPUs (AMD EPYC), summing to 21 s.", "VASP, vdW-DF2 relaxation, 3 runs (4 atoms, spin-polarised, 3 steps): from 3.0 min (256 k-points) to 6.4 min (1,024 k-points) on 16 vCPUs (Intel Xeon), summing to 15 min.", "VASP, vdW-DF2 single point with band energies (8 atoms, 512 k-points, bands at 78 k-points, spin-polarised): 28 min on 16 vCPUs (Intel Xeon).", "Together these used 16 vCPU-hours."]}}